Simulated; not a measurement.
{"formula": "CsPbI2Br", "space_group": "Pnma", "property": "an insulator's quasiparticle gap, as photoemission measures it", "method": {"name": "G₀W₀, starting from the crystal as relaxed in r²SCAN+rVV10", "program": "dft", "settings": {"start": "r²SCAN"}, "as_run": ["G₀W₀ from r²SCAN, by the DFT code, on the structure that r²SCAN+rVV10 relaxed in the DFT code, with the screening's full dependence on frequency and without spin–orbit coupling or phonons."], "by_quantity": ["band gap, least direct gap: G₀W₀ from r²SCAN"], "in_general": "One step of many-body perturbation theory corrects a starting functional's band edges for screened exchange and correlation. Excitons, phonons and spin–orbit coupling, which usually lower absorption edges, are left out. Started from r²SCAN it averaged 0.1 eV above 24 simple solids' measured gaps, and started from HSE06 0.3, scattering by 0.2. From r²SCAN, shallow filled d levels left gaps too narrow, by 1.4 eV in CuCl and 0.5 in ZnO, probably partly because our basis is incomplete. The DFT code calculates the quasiparticle levels. Our own scripts extrapolate them in plane waves and k-points, interpolate the corrections onto the crystal's denser bands, and for heavy atoms may estimate spin–orbit coupling from its effect in r²SCAN.", "caveats": ["The real perovskite has I and Br mixed. This is an ordered model of it."]}, "notes": ["G₀W₀ from r²SCAN, by the DFT code, on the structure that r²SCAN+rVV10 relaxed in the DFT code, with the screening's full dependence on frequency and without spin–orbit coupling or phonons."], "values": {"band_gap_by_G₀W₀_from_r²SCAN_in_eV": 3.22, "least_direct_gap_by_G₀W₀_from_r²SCAN_in_eV": 3.22, "excess_of_the_least_direct_gap_over_the_band_gap_by_G₀W₀_from_r²SCAN_in_eV": 0}, "structure": {"cell": {"a": 8.96, "b": 11.59, "c": 8.555}, "sites": [["Cs", "4c", 0.0803, 0.25, 0.5038], ["Pb", "4a", 0, 0, 0], ["I", "8d", 0.2025, 0.5485, 0.6979], ["Br", "4c", 0.4802, 0.25, 0.5877]], "relaxed_in": "r²SCAN+rVV10", "starting_structure": "a guess, made by putting Br on a third of the I sites of the black orthorhombic CsPbI3 from the Crystallography Open Database"}, "notes_on_the_results": {"notes": ["Band gap by G₀W₀: 3.22 eV, direct, at Γ.", "In r²SCAN without rVV10, G₀W₀'s two edge states lie 2.15 eV apart. With bare exact exchange in place of r²SCAN's exchange and correlation they would lie 6.9 eV apart, so screening takes back 3.7 eV. The quasiparticles' weights Z are 0.79 at the top and 0.80 at the bottom.", "Convergence: 8 k-points, with the screening and the empty bands cut off at 100 eV, give an unconverged 2.99 eV. Extrapolating the mesh, from 4 and 8 points, changes that by +0.02 eV. Extrapolating the basis, by runs with harder PAW files and cutoffs of up to 260 eV on a coarser mesh, and by a remainder that is fitted to higher cutoffs in small cells, changes it by +0.21 eV. The numerical error is about ±0.06 eV, mostly from the basis.", "Spin–orbit coupling narrows r²SCAN's gap by 1.06 eV, and with its effect on each edge G₀W₀ would give about 2.16 eV."], "on_the_method": {"caveats": ["The numerical error is about ±0.06 eV, mostly from the basis."], "uncertainty_of_the_calculation": {"band gap": "0.06 eV"}}}, "run_times": {"this_calculation": ["G₀W₀@r²SCAN quasiparticle energies with their ground state, 2 runs (20 atoms): 1.7 min (4 k-points, 2,145 bands, 100 eV screening cutoff) and 1.8 min (1 k-point, 2,334 bands, 105 eV screening cutoff) on 16 vCPUs (Intel Xeon).", "G₀W₀@r²SCAN quasiparticle energies with their ground state, 3 runs (20 atoms): from 47 s (8 k-points, 2,145 bands, 100 eV screening cutoff) to 8.7 min (1 k-point, 8,621 bands, 260 eV screening cutoff) on 60 vCPUs (AMD EPYC), summing to 12 min.", "G₀W₀@r²SCAN quasiparticle energies with their ground state (20 atoms, 1 k-point, 2,145 bands, 100 eV screening cutoff): 51 s on 4 vCPUs (AMD EPYC).", "r²SCAN+rVV10 single point with band energies (20 atoms, 18 k-points, bands at 1 k-point): 17 s on 4 vCPUs (AMD EPYC).", "r²SCAN single point (20 atoms, 18 k-points): 21 s on 4 vCPUs (AMD EPYC).", "r²SCAN single point (20 atoms, 54 k-points): 10 s on 16 vCPUs (AMD EPYC).", "r²SCAN single point with band energies (20 atoms, 18 k-points, bands at 47 k-points): 16 s on 16 vCPUs (AMD EPYC).", "r²SCAN single point with band energies (20 atoms, 18 k-points, bands at 4 k-points): 18 s on 4 vCPUs (AMD EPYC).", "r²SCAN+SOC single point with band energies (20 atoms, 18 k-points, with a search for the band edges over many further k-points): 36 s on 16 vCPUs (AMD EPYC).", "Together these used 13 vCPU-hours."]}}